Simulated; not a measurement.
{"subject": "A step of wet etching: the In–P bond of In(OH)₂(H₂O)–PH₂, attacked in water by OH⁻, with 4 further water molecules", "context": "The cluster is a free molecule that stands for one site of InP, with no lattice to hold it. A metal starts with at most four neighbours here, fewer than it has in many solids, and so may react far more easily than its film. Its levels include its uptake of water, which is taken to be fast, so they aren't like for like with a nonmetal's. It can take up only the case's own few waters, which it shares with any second metal, so it may still have too few. The etchant is met in TMAH, KOH and ammonia baths. Clusters and etchants are crossed systematically, so this needn't be a workable etch, and one step's rate isn't a film's etch rate.", "cluster_smiles": "[OH][In:1]([OH])(<-[OH2])[PH2:2]", "etchant_smiles": "[OH-:3]", "numbered_atoms": "1 is the centre, 2 leaves it, and 3 or an atom like it attacks. Protons on N, O, S and halogens are free to move, so the names are of the starting forms.", "total_charge": -1, "method": {"search": "A learned potential (OrbMol-v2), with a correction for the solvent that we fitted to DFT, searched at random for the complexes, intermediates and saddles, with protons passing directly or by way of the other molecules. It kept only paths on which the named etchant breaks the named bond, though a water may bind the centre too, and which leave the cluster's other bonds whole. So an attack by another of the molecules, on another bond or on a capping group may be faster. Most of that search ran on a quicker network that we taught to copy the potential, which then refined the lowest. A second search tried more of the waters on each metal, and other ways of sharing them and their protons, at the minima and saddles of the likelier paths, and a third did so again at those that then seemed to decide the barrier. DFT converged those that seemed clearly lower, and ωB97M-V chose among them. B3LYP-D4 binds each of a metal's ligands about 10 kJ/mol more weakly than ωB97M-V. That, and its liking for H₃O⁺, were then allowed for in choosing those forms, the paths and the side wells. All structures are closed shells, so no path by way of radicals, or of the solid's own electrons and holes, was searched.", "structures_and_vibrations": "B3LYP-D4 in PySCF, in a C-PCM continuum of water with SMD's radii (but at least 2 Å for metals), then converged the lowest candidates, followed each saddle downhill to both its ends by relaxations in short steps, and gave the vibrations, by differences of its forces. Its basis is def2-SVP on H to F, and def2-TZVP on heavier atoms without the main groups' f functions, with diffuse functions on N, chalcogens and halogens. Every structure, vibration and energy here is from DFT or beyond. ", "energies": "Final energies are single points by PySCF, in the def2-TZVPD basis with density fitting, in SMD's continuum of water at 25 °C, with SMD18's radii for Br and I and at least 2 Å for each metal. Elements past Kr have def2's scalar-relativistic core potentials, and there is no other relativity, no spin–orbit coupling and no counterpoise correction. The second continuum is C-PCM, with 1.2 times the van der Waals radii (1.32 Å for H, and at least 2.4 Å for metals) and no surface tensions. The values in a vacuum are on the same structures. There most ions with two or more negative charges don't bind their last electrons, which only the basis holds in. CCSD(T) is a composite estimate of its basis limit in a vacuum, with ωB97M-V's solvation energy added: Hartree–Fock in quadruple zeta, MP2's correlation extrapolated from triple and quadruple zeta (both by PySCF), and Psi4's DLPNO-CCSD(T) less its local MP2 in triple zeta, with its normal cut-offs, but for a tight one on pairs and looser ones on triples. The bases are jun-cc-pV(n+d)Z for H, B to F and Al to Cl, cc-pwCVnZ for the d block, and aug-cc-pwCVnZ less its highest diffuse shell for the heavier p block, with core potentials from Cu on. The d block's outer cores and the heavier p block's d shells are correlated, and other cores are frozen. On 14 small reactions of ours, the local approximation was 0.014 eV (0.6% of their mean size) from canonical CCSD(T) on average, and at most 0.04 eV (3%), and bound every complex a little too weakly.", "charges_and_bond_orders": "Charges, Wiberg's bond orders (both in intrinsic atomic orbitals) and frontier levels are ωB97M-V's in SMD. Atoms are numbered by their lines in that point's own structure, and angles are in degrees.", "free_energies": "A free energy adds to each method's energy the zero-point and thermal terms of a rigid rotor and harmonic oscillator, with Grimme's free-rotor entropy for soft modes, at 1 mol/L. Each state is the lowest arrangement that was found for it, with no symmetry number or entropy of conformers, so values are for one bond. Changes of conformer and of hydrogen bonds, the moves of protons away from an intermediate's centre or within the reactants' and products' complexes, and a metal's uptake of water are all taken to be fast.", "barriers_and_rates": "The barrier is the largest rise in free energy along the path, from the separate reactants, their complex, or any intermediate that is reached before that rise's top. B3LYP-D4, with estimated thermal terms, judges which minima off the path are so reached. But where such a minimum seemed deep enough to raise the barrier, and its way in lay within about 30 kJ/mol of that top, ωB97M-V at 25 °C settles it for all methods. Every method's barrier is along the path that is lowest by ωB97M-V, which needn't be its own lowest. Rates are Eyring's, with no tunnelling or recrossing. The continuum is that of pure water at 25 °C at every temperature, which is a rough stand-in for a hot or concentrated bath, and its own entropy is counted in the energy. Bringing molecules together costs a gas's entropy here, so a barrier from the separate reactants probably grows too fast with temperature, by roughly 15 kJ/mol in 100 K, and these rates give no reliable activation energy."}, "known_errors": "These calculations missed their check against measurements, in every method. On 31 measured rates of molecules in water, ωB97M-V's barriers are 13 kJ/mol (17%) off on average, which is over a hundredfold in rate. It orders 49 of 53 clearly different pairs of molecules' rates rightly, but its differences are about as far off as the measured ones are large. Against 19 etch rates of Si, Ge and their compounds, each taken as one site's barrier, it's 27 kJ/mol (30%) off, and orders only 16 of 21 clear pairs rightly, so it doesn't predict selectivities. Its 22 activation energies are 30 kJ/mol (51%) too low on average. No molecule tested an oxidation, fluoride's attack on Si, or any bond of Si or Ge but Si–O, and nothing tested HfO₂, ZrO₂, a low-k film or any III–V compound but AlN. For metals, ωB97M-V's barriers are 15 kJ/mol (29%) too low on average for eight exchanges on dissolved Al and Ga. Against nine etch rates of metals' oxides they are 44 (54%) too low, and order only 8 of 14 clear pairs rightly. Water's own path also runs in such a bath, so a barrier above water's doesn't mean that this etchant slows the step. In our own tests, three new searches in place of the one, with an earlier and less thorough way of following them up, moved 102 barriers by 4 kJ/mol (6%) on average, 13 of them by over 10, and by at most 26. Converging and vibrating the structures again in a triple-zeta basis on every atom moved 21 smaller cases' barriers by 1.2 kJ/mol (1.4%) on average, and by at most 4. The forces leave out the grid's response. Adding it, on a finer grid, moved 34 structures' free energies by 0.3 kJ/mol on average (0.4% of a typical barrier), and by at most 3.", "separate_reactants": {"about": "The zero of every level is the cluster alone at 1 mol/L, and the etchant together with its waters at 1 mol/L, each in the continuum. Its metal has taken up no more water there, so the other levels include any that it then binds. The etchant's waters are arranged as in a further search, for forms with fewer hydrogen bonds, whose softer vibrations lower the free energy. ", "cluster": {"centre": "In2", "centre's_charge": 1.38, "centre's_neighbours": [{"atoms": "In2–P5", "group": "PH₂, which leaves", "length_ang": 2.504, "bond_order": 0.9, "charge": -0.27}, {"atoms": "In2–O1", "group": "OH", "length_ang": 2.073, "bond_order": 0.56, "charge": -1.01, "hydrogen_bonds_accepted": 0, "angle_from_the_leaving_atom": 126}, {"atoms": "In2–O3", "group": "OH", "length_ang": 2.071, "bond_order": 0.56, "charge": -1.01, "hydrogen_bonds_accepted": 0, "angle_from_the_leaving_atom": 129}, {"atoms": "In2–O4", "group": "OH₂", "length_ang": 2.327, "bond_order": 0.24, "charge": -0.73, "hydrogen_bonds_accepted": 0, "angle_from_the_leaving_atom": 102}], "highest_filled_eV": -9.118, "lowest_empty_eV": 0.24}, "etchant_with_its_waters": {"molecules": "OH⁻ + 4 H₂O", "highest_filled_eV": -9.997}}, "mechanism": "hydrolysis, in which the metal's uptake of water isn't counted as a step of its own", "lowest_path_found": [{"point": "the reactants' complex", "molecules": "InH₅PO₃⁻ + 5 H₂O", "free_energy_at_25_C_kJ_per_mol": {"ωB97M-V": -33.3, "PBE0-D3(BJ)": -38.8, "r²SCAN-D4": -41.0, "LC-ωPBE-D3(BJ)": -28.0, "ωB97M-V in C-PCM": -61.2}, "energy_without_thermal_terms_by_ωB97M-V_kJ_per_mol": -124.5, "centre": "In2", "centre's_charge": 1.34, "centre's_neighbours": [{"atoms": "In2–P5", "group": "PH₂, which leaves", "length_ang": 2.521, "bond_order": 0.89, "charge": -0.29}, {"atoms": "In2–O1", "group": "OH", "length_ang": 2.107, "bond_order": 0.5, "charge": -0.96, "hydrogen_bonds_accepted": 1, "angle_from_the_leaving_atom": 117}, {"atoms": "In2–O3", "group": "OH", "length_ang": 2.118, "bond_order": 0.47, "charge": -0.92, "hydrogen_bonds_accepted": 2, "angle_from_the_leaving_atom": 117}, {"atoms": "In2–O4", "group": "OH", "length_ang": 2.126, "bond_order": 0.46, "charge": -0.93, "hydrogen_bonds_accepted": 2, "angle_from_the_leaving_atom": 119}]}, {"point": "saddle 1", "what": "Between the two ends of its descents, In2–P5 breaks.", "unstable_mode_per_cm": "58i", "that_mode_mostly_changes": ["In2–P5"], "free_energy_at_25_C_kJ_per_mol": {"ωB97M-V": 66.8, "PBE0-D3(BJ)": 69.3, "r²SCAN-D4": 56.8, "LC-ωPBE-D3(BJ)": 74.1, "ωB97M-V in C-PCM": 41.3}, "energy_without_thermal_terms_by_ωB97M-V_kJ_per_mol": -14.3, "centre": "In2", "centre's_charge": 1.53, "centre's_neighbours": [{"atoms": "In2–P5", "group": "PH₂, which leaves", "length_ang": 3.64, "bond_order": 0.14, "charge": -0.67}, {"atoms": "In2–O1", "group": "OH", "length_ang": 2.095, "bond_order": 0.51, "charge": -0.95, "hydrogen_bonds_accepted": 1, "angle_from_the_leaving_atom": 156}, {"atoms": "In2–O3", "group": "OH", "length_ang": 2.084, "bond_order": 0.53, "charge": -0.94, "hydrogen_bonds_accepted": 1, "angle_from_the_leaving_atom": 71}, {"atoms": "In2–O4", "group": "OH", "length_ang": 2.087, "bond_order": 0.52, "charge": -0.94, "hydrogen_bonds_accepted": 1, "angle_from_the_leaving_atom": 81}, {"atoms": "In2–O6", "group": "OH₂", "length_ang": 2.331, "bond_order": 0.26, "charge": -0.76, "hydrogen_bonds_accepted": 0, "angle_from_the_leaving_atom": 113}, {"atoms": "In2–O8", "group": "OH₂", "length_ang": 2.328, "bond_order": 0.25, "charge": -0.77, "hydrogen_bonds_accepted": 0, "angle_from_the_leaving_atom": 61}]}, {"point": "intermediate 1", "what": "an intermediate with the bond broken, and no new group other than water on the metal", "molecules": "InH₇O₅ + H₂P⁻ + 3 H₂O", "free_energy_at_25_C_kJ_per_mol": {"ωB97M-V": 56.6, "PBE0-D3(BJ)": 57.0, "r²SCAN-D4": 46.8, "LC-ωPBE-D3(BJ)": 59.6, "ωB97M-V in C-PCM": 36.5}, "energy_without_thermal_terms_by_ωB97M-V_kJ_per_mol": -19.0, "centre": "In2", "centre's_charge": 1.57, "centre's_neighbours": [{"atoms": "In2–P5", "group": "PH₂, which leaves", "length_ang": 4.36, "bond_order": 0.04, "charge": -0.66}, {"atoms": "In2–O1", "group": "OH", "length_ang": 2.068, "bond_order": 0.58, "charge": -1.0, "hydrogen_bonds_accepted": 0, "angle_from_the_leaving_atom": 135}, {"atoms": "In2–O3", "group": "OH", "length_ang": 2.086, "bond_order": 0.51, "charge": -0.96, "hydrogen_bonds_accepted": 1, "angle_from_the_leaving_atom": 79}, {"atoms": "In2–O4", "group": "OH₂", "length_ang": 2.302, "bond_order": 0.27, "charge": -0.75, "hydrogen_bonds_accepted": 0, "angle_from_the_leaving_atom": 137}, {"atoms": "In2–O7", "group": "OH₂", "length_ang": 2.28, "bond_order": 0.28, "charge": -0.76, "hydrogen_bonds_accepted": 0, "angle_from_the_leaving_atom": 44}, {"atoms": "In2–O10", "group": "OH", "length_ang": 2.083, "bond_order": 0.52, "charge": -0.95, "hydrogen_bonds_accepted": 1, "angle_from_the_leaving_atom": 61}], "imaginary_modes_counted_as_real_per_cm": ["13i"]}, {"point": "saddle 2", "what": "Between the two ends of its descents, H18 moves from O7 to P5.", "unstable_mode_per_cm": "1193i", "that_mode_mostly_changes": ["O7–H18", "P5–H18"], "free_energy_at_25_C_kJ_per_mol": {"ωB97M-V": 64.0, "PBE0-D3(BJ)": 61.2, "r²SCAN-D4": 45.5, "LC-ωPBE-D3(BJ)": 64.5, "ωB97M-V in C-PCM": 42.0}, "energy_without_thermal_terms_by_ωB97M-V_kJ_per_mol": -5.5, "centre": "In2", "centre's_charge": 1.56, "centre's_neighbours": [{"atoms": "In2–P5", "group": "PH₂, which leaves", "length_ang": 4.264, "bond_order": 0.03, "charge": -0.45}, {"atoms": "In2–O1", "group": "OH", "length_ang": 2.078, "bond_order": 0.57, "charge": -1.01, "hydrogen_bonds_accepted": 0, "angle_from_the_leaving_atom": 136}, {"atoms": "In2–O3", "group": "OH", "length_ang": 2.094, "bond_order": 0.5, "charge": -0.96, "hydrogen_bonds_accepted": 1, "angle_from_the_leaving_atom": 80}, {"atoms": "In2–O4", "group": "OH₂", "length_ang": 2.335, "bond_order": 0.25, "charge": -0.75, "hydrogen_bonds_accepted": 0, "angle_from_the_leaving_atom": 138}, {"atoms": "In2–O7", "group": "OH₂", "length_ang": 2.206, "bond_order": 0.35, "charge": -0.83, "hydrogen_bonds_accepted": 0, "angle_from_the_leaving_atom": 41}, {"atoms": "In2–O10", "group": "OH", "length_ang": 2.092, "bond_order": 0.5, "charge": -0.96, "hydrogen_bonds_accepted": 1, "angle_from_the_leaving_atom": 65}], "other_changing_bonds": [{"atoms": "P5–H18", "length_ang": 1.754, "bond_order": 0.51}, {"atoms": "O7–H18", "length_ang": 1.225, "bond_order": 0.41}]}, {"point": "the products' complex", "molecules": "InH₄O₄⁻ + H₃P + 4 H₂O", "free_energy_at_25_C_kJ_per_mol": {"ωB97M-V": -4.8, "PBE0-D3(BJ)": 3.1, "r²SCAN-D4": -4.1, "LC-ωPBE-D3(BJ)": -5.3, "ωB97M-V in C-PCM": -21.8}, "energy_without_thermal_terms_by_ωB97M-V_kJ_per_mol": -72.4, "centre": "In2", "centre's_charge": 1.57, "centre's_neighbours": [{"atoms": "In2–P5", "group": "PH₃, which leaves", "length_ang": 4.05, "bond_order": 0.04, "charge": 0.05}, {"atoms": "In2–O1", "group": "OH", "length_ang": 2.07, "bond_order": 0.59, "charge": -1.0, "hydrogen_bonds_accepted": 0}, {"atoms": "In2–O3", "group": "OH", "length_ang": 2.081, "bond_order": 0.53, "charge": -0.96, "hydrogen_bonds_accepted": 1}, {"atoms": "In2–O4", "group": "OH", "length_ang": 2.078, "bond_order": 0.54, "charge": -0.95, "hydrogen_bonds_accepted": 1}, {"atoms": "In2–O7", "group": "OH", "length_ang": 2.099, "bond_order": 0.48, "charge": -0.91, "hydrogen_bonds_accepted": 2}], "imaginary_modes_counted_as_real_per_cm": ["19i"]}], "barrier": {"at_25_C_kJ_per_mol": {"ωB97M-V": 100.1, "PBE0-D3(BJ)": 108.1, "r²SCAN-D4": 97.8, "LC-ωPBE-D3(BJ)": 102.2, "ωB97M-V in C-PCM": 103.2}, "range_over_the_methods_kJ_per_mol": 10.3, "that_range_as_percent_of_ωB97M-V's_barrier": 10, "by_ωB97M-V_it_runs": "from the reactants' complex to saddle 1", "its_parts_by_ωB97M-V_kJ_per_mol": {"energy_in_a_vacuum": 113.4, "the_continuum": -3.2, "zero_point_energy": -8.3, "thermal_enthalpy": 1.4, "minus_T_times_entropy": -3.2}, "the_same_rise_by_the_structures'_B3LYP-D4_kJ_per_mol": 124.3}, "rates": [{"celsius": 25, "barrier_by_ωB97M-V_kJ_per_mol": 100.1, "log10_of_the_rate_per_second_with_1_mol_per_L_of_etchant": {"ωB97M-V": -4.7, "PBE0-D3(BJ)": -6.1, "r²SCAN-D4": -4.3, "LC-ωPBE-D3(BJ)": -5.1, "ωB97M-V in C-PCM": -5.3}}, {"celsius": 80, "barrier_by_ωB97M-V_kJ_per_mol": 99.4, "log10_of_the_rate_per_second_with_1_mol_per_L_of_etchant": {"ωB97M-V": -1.8, "PBE0-D3(BJ)": -3.0, "r²SCAN-D4": -1.5, "LC-ωPBE-D3(BJ)": -2.1, "ωB97M-V in C-PCM": -2.3}}], "another_path": {"mechanism": "hydrolysis, in which the metal's uptake of water isn't counted as a step of its own", "points": ["the reactants' complex", {"point": "saddle 3", "what": "Between the two ends of its descents, H23 moves from O9 to P5.", "unstable_mode_per_cm": "305i", "that_mode_mostly_changes": ["O9–H23"], "free_energy_at_25_C_kJ_per_mol": {"ωB97M-V": 79.9, "PBE0-D3(BJ)": 68.2, "r²SCAN-D4": 61.9, "LC-ωPBE-D3(BJ)": 67.7, "ωB97M-V in C-PCM": 69.1}, "energy_without_thermal_terms_by_ωB97M-V_kJ_per_mol": 3.6, "centre": "In2", "centre's_charge": 1.45, "centre's_neighbours": [{"atoms": "In2–P5", "group": "PH₃, which leaves", "length_ang": 2.558, "bond_order": 0.65, "charge": 0.09}, {"atoms": "In2–O1", "group": "OH", "length_ang": 2.069, "bond_order": 0.59, "charge": -1.0, "hydrogen_bonds_accepted": 0, "angle_from_the_leaving_atom": 117}, {"atoms": "In2–O3", "group": "OH", "length_ang": 2.092, "bond_order": 0.5, "charge": -0.93, "hydrogen_bonds_accepted": 2, "angle_from_the_leaving_atom": 102}, {"atoms": "In2–O4", "group": "OH", "length_ang": 2.081, "bond_order": 0.53, "charge": -0.96, "hydrogen_bonds_accepted": 1, "angle_from_the_leaving_atom": 113}], "other_changing_bonds": [{"atoms": "P5–H23", "length_ang": 1.498, "bond_order": 0.79}, {"atoms": "O9–H23", "length_ang": 1.574, "bond_order": 0.17}]}, {"point": "intermediate 2", "what": "an intermediate with the bond whole, and no new group other than water on the metal", "molecules": "InH₇PO₄⁻ + 4 H₂O", "free_energy_at_25_C_kJ_per_mol": {"ωB97M-V": 4.4, "PBE0-D3(BJ)": 11.4, "r²SCAN-D4": 0.1, "LC-ωPBE-D3(BJ)": 2.3, "ωB97M-V in C-PCM": -16.4}, "energy_without_thermal_terms_by_ωB97M-V_kJ_per_mol": -69.3, "centre": "In2", "centre's_charge": 1.48, "centre's_neighbours": [{"atoms": "In2–P5", "group": "PH₃, which leaves", "length_ang": 2.982, "bond_order": 0.31, "charge": 0.15}, {"atoms": "In2–O1", "group": "OH", "length_ang": 2.085, "bond_order": 0.56, "charge": -1.01, "hydrogen_bonds_accepted": 0, "angle_from_the_leaving_atom": 80}, {"atoms": "In2–O3", "group": "OH", "length_ang": 2.094, "bond_order": 0.51, "charge": -0.96, "hydrogen_bonds_accepted": 1, "angle_from_the_leaving_atom": 86}, {"atoms": "In2–O4", "group": "OH", "length_ang": 2.123, "bond_order": 0.47, "charge": -0.97, "hydrogen_bonds_accepted": 1, "angle_from_the_leaving_atom": 177}, {"atoms": "In2–O7", "group": "OH", "length_ang": 2.112, "bond_order": 0.46, "charge": -0.91, "hydrogen_bonds_accepted": 2, "angle_from_the_leaving_atom": 82}]}, {"point": "saddle 4", "what": "Between the two ends of its descents, In2–P5 breaks.", "unstable_mode_per_cm": "42i", "that_mode_mostly_changes": ["In2–P5"], "free_energy_at_25_C_kJ_per_mol": {"ωB97M-V": 0.8, "PBE0-D3(BJ)": 10.3, "r²SCAN-D4": 0.5, "LC-ωPBE-D3(BJ)": 1.0, "ωB97M-V in C-PCM": -20.2}, "energy_without_thermal_terms_by_ωB97M-V_kJ_per_mol": -71.3, "note": "By ωB97M-V, with the thermal terms, it lies under a neighbouring minimum, and so is no barrier from that side.", "centre": "In2", "centre's_charge": 1.52, "centre's_neighbours": [{"atoms": "In2–P5", "group": "PH₃, which leaves", "length_ang": 3.343, "bond_order": 0.18, "charge": 0.11}, {"atoms": "In2–O1", "group": "OH", "length_ang": 2.073, "bond_order": 0.58, "charge": -1.0, "hydrogen_bonds_accepted": 0, "angle_from_the_leaving_atom": 76}, {"atoms": "In2–O3", "group": "OH", "length_ang": 2.082, "bond_order": 0.52, "charge": -0.96, "hydrogen_bonds_accepted": 1, "angle_from_the_leaving_atom": 80}, {"atoms": "In2–O4", "group": "OH", "length_ang": 2.101, "bond_order": 0.5, "charge": -0.96, "hydrogen_bonds_accepted": 1, "angle_from_the_leaving_atom": 175}, {"atoms": "In2–O7", "group": "OH", "length_ang": 2.099, "bond_order": 0.47, "charge": -0.91, "hydrogen_bonds_accepted": 2, "angle_from_the_leaving_atom": 75}]}, "the products' complex"], "barrier_at_25_C_kJ_per_mol": {"ωB97M-V": 113.2, "PBE0-D3(BJ)": 107.0, "r²SCAN-D4": 102.9, "LC-ωPBE-D3(BJ)": 95.8, "ωB97M-V in C-PCM": 130.4}}, "net_reaction": {"about": "That bond's reaction with the neutral reagent, between separate molecules in the continuum with no explicit water, each at 1 mol/L but for water, which is pure. Against eight measured equilibria, ωB97M-V's net reactions are 28 kJ/mol (109%) too favourable for the four in which HF replaces a borate's OH, and 6 (47%) off on average for the rest.", "smiles": "O + [OH][In]([OH])(<-[OH2])[PH2] >> P + [OH][In]([OH])([OH])<-[OH2]", "free_energy_at_25_C_kJ_per_mol": {"ωB97M-V": 22.1, "PBE0-D3(BJ)": 33.1, "r²SCAN-D4": 24.9, "LC-ωPBE-D3(BJ)": 20.2, "CCSD(T)": 21.9, "ωB97M-V in C-PCM": 24.3}, "energy_without_thermal_terms_by_ωB97M-V_kJ_per_mol": 41.6}, "starts_in_the_search": 10425, "series": ["In(OH)₂(H₂O) bound to an element of group V, in which what changes is the group that leaves", "M(OH)₂(H₂O)–PH₂, in which what changes is the element M", "In(OH)₂(H₂O)–PH₂ with each etchant"], "structures_ang": {"the separate cluster": ["O -0.096 2.036 -0.997", "In -0.152 0.070 -0.342", "O -2.199 -0.235 -0.430", "O -0.206 0.541 1.936", "P 1.709 -1.598 -0.503", "H 0.818 2.290 -1.194", "H -2.398 -1.174 -0.298", "H -0.864 1.218 2.169", "H 0.638 0.872 2.288", "H 0.824 -2.685 -0.745", "H 1.926 -1.335 -1.884"], "the reactants' complex": ["O -1.177 -1.169 -1.945", "In -0.440 0.775 -1.597", "O -1.417 1.194 0.234", "O 1.488 0.456 -0.758", "P -0.692 2.458 -3.456", "O -1.665 -0.765 2.067", "O 0.926 1.888 1.504", "O 1.698 -1.859 0.625", "O -0.927 -2.729 0.212", "O 1.024 -0.495 2.966", "H -0.814 -1.525 -2.769", "H -2.185 1.768 0.099", "H -1.633 -0.032 1.393", "H 2.175 0.650 -1.413", "H 0.212 1.771 -4.314", "H 0.311 3.318 -2.928", "H -0.789 -0.708 2.508", "H 1.367 1.458 0.729", "H -0.019 1.810 1.224", "H 1.669 -1.030 0.075", "H 0.815 -2.272 0.473", "H -1.030 -2.197 -0.628", "H -1.265 -2.121 0.910", "H 1.031 0.411 2.576", "H 1.336 -1.054 2.214"], "saddle 1": ["O -2.122 -0.062 -0.910", "In -0.266 0.082 0.050", "O 0.556 1.982 -0.197", "O -0.027 -1.861 0.774", "P 1.980 0.758 2.833", "O 0.858 -0.597 -1.876", "O -1.439 -0.988 -3.291", "O -1.156 0.743 2.097", "O -1.713 -1.864 2.832", "O 2.001 1.824 -2.402", "H -2.575 0.795 -0.911", "H 1.065 2.142 0.618", "H 1.337 0.193 -2.233", "H -1.079 -1.987 2.065", "H 2.512 1.919 2.192", "H 2.431 -0.123 1.803", "H 0.147 -0.812 -2.533", "H -1.734 -1.908 -3.360", "H -1.825 -0.646 -2.428", "H -1.510 -0.090 2.499", "H -0.244 0.858 2.514", "H 0.888 -1.990 1.068", "H -2.560 -2.219 2.522", "H 1.529 1.994 -1.531", "H 2.947 1.855 -2.194"], "intermediate 1": ["O -1.479 -2.943 -1.371", "In -0.620 -1.236 -0.580", "O 1.456 -1.090 -0.436", "O -0.646 -0.425 -2.735", "P -0.182 0.414 3.431", "O 0.646 1.888 -2.845", "O -0.752 -2.023 1.555", "O 0.080 2.457 -0.282", "O 2.096 1.059 1.052", "O -1.714 0.456 -0.054", "H -1.659 -3.565 -0.651", "H 1.831 -0.951 -1.319", "H -0.268 -1.051 -3.373", "H -0.123 0.426 -2.833", "H -0.570 0.009 4.742", "H -1.365 1.175 3.195", "H 0.497 2.167 -1.896", "H -0.580 -1.257 2.235", "H -0.077 -2.697 1.746", "H 0.843 2.075 0.214", "H -0.628 1.760 -0.180", "H 1.889 0.241 0.515", "H 1.623 0.920 1.898", "H 1.605 1.771 -2.928", "H -1.904 0.417 0.897"], "saddle 2": ["O -1.234 -2.932 -1.596", "In -0.490 -1.266 -0.603", "O 1.581 -0.994 -0.449", "O -0.463 -0.327 -2.740", "P -0.212 0.053 3.443", "O 0.696 2.071 -2.653", "O -0.661 -2.098 1.434", "O -0.004 2.454 -0.091", "O 2.079 1.085 1.168", "O -1.697 0.373 -0.121", "H -1.371 -3.641 -0.949", "H 1.940 -0.766 -1.320", "H 0.020 -0.880 -3.374", "H -0.019 0.571 -2.766", "H -0.546 -0.620 4.652", "H -1.477 0.695 3.313", "H 0.256 2.731 -3.210", "H -0.482 -1.243 2.293", "H 0.016 -2.775 1.599", "H 0.771 2.076 0.388", "H -0.675 1.713 -0.070", "H 1.922 0.291 0.578", "H 1.622 0.858 2.002", "H 0.451 2.309 -1.714", "H -2.023 0.263 0.785"], "the products' complex": ["O -2.908 -0.973 -1.620", "In -1.010 -0.966 -0.795", "O -0.898 -1.542 1.201", "O 0.209 -2.402 -1.673", "P -2.608 1.388 2.088", "O 2.666 -1.600 -0.856", "O -0.147 0.934 -1.017", "O 1.730 -1.138 1.748", "O 1.076 1.593 1.357", "O 2.367 0.982 -1.920", "H -3.437 -0.286 -1.186", "H -1.395 -0.889 1.725", "H 1.801 -1.957 -1.193", "H 0.130 -2.376 -2.638", "H -1.989 2.539 2.640", "H -2.674 1.900 0.766", "H 2.135 -1.314 0.867", "H -0.779 1.553 -1.414", "H 2.689 -0.687 -1.222", "H -3.929 1.772 2.439", "H 0.765 -1.335 1.604", "H 0.587 1.443 0.512", "H 1.384 0.690 1.592", "H 1.415 1.015 -1.618", "H 2.820 1.655 -1.389"], "saddle 3": ["O -1.682 3.243 -1.736", "In -0.592 1.759 -0.792", "O -1.379 1.289 1.089", "O 1.299 2.550 -0.428", "P -0.501 -0.533 -1.923", "O 2.593 0.662 1.048", "O 0.377 -0.449 2.281", "O -2.551 -1.217 0.797", "O -0.082 -2.391 0.437", "O 2.489 -1.835 -0.292", "H -2.486 2.859 -2.117", "H -1.759 2.064 1.530", "H 1.838 0.294 1.568", "H 1.737 2.753 -1.268", "H 0.503 -0.598 -2.904", "H -1.669 -0.781 -2.665", "H 2.173 1.363 0.484", "H -0.272 0.219 1.946", "H 0.226 -1.237 1.695", "H -1.697 -1.713 0.697", "H -2.255 -0.287 0.932", "H -0.189 -3.354 0.447", "H -0.308 -1.630 -0.921", "H 1.566 -2.083 -0.010", "H 2.620 -0.945 0.103"], "intermediate 2": ["O -3.357 -0.118 -0.587", "In -1.344 -0.358 -0.098", "O -0.716 -1.415 1.597", "O -0.779 -1.973 -1.356", "P -2.075 1.829 1.793", "O 1.891 -2.030 -1.421", "O -0.024 1.122 -0.823", "O 1.971 -1.537 1.328", "O 1.930 1.277 1.110", "O 2.032 0.594 -2.430", "H -3.592 -0.782 -1.254", "H -0.945 -0.944 2.411", "H 0.889 -2.058 -1.425", "H -1.108 -1.822 -2.254", "H -2.486 3.050 1.210", "H -3.113 1.713 2.747", "H 2.042 -1.746 0.366", "H -0.496 1.952 -0.994", "H 2.086 -1.146 -1.806", "H -1.081 2.352 2.651", "H 0.988 -1.529 1.487", "H 1.216 1.312 0.427", "H 2.047 0.310 1.250", "H 1.252 0.838 -1.853", "H 2.773 1.108 -2.075"], "saddle 4": ["O -3.332 -0.186 -0.557", "In -1.318 -0.551 -0.223", "O -0.729 -1.459 1.556", "O -0.713 -2.137 -1.461", "P -2.037 1.907 1.927", "O 1.974 -1.997 -1.442", "O -0.106 1.059 -0.809", "O 1.973 -1.535 1.318", "O 1.826 1.284 1.141", "O 1.995 0.648 -2.398", "H -3.639 -0.776 -1.262", "H -0.986 -0.906 2.310", "H 0.981 -2.102 -1.487", "H -1.044 -2.003 -2.362", "H -2.138 3.131 1.218", "H -3.162 2.132 2.760", "H 2.060 -1.729 0.354", "H -0.644 1.847 -0.981", "H 2.117 -1.094 -1.806", "H -1.072 2.363 2.860", "H 0.990 -1.549 1.468", "H 1.112 1.297 0.458", "H 1.984 0.322 1.270", "H 1.198 0.853 -1.830", "H 2.711 1.182 -2.023"]}, "run_times": ["search by a learned potential (OrbMol-v2) plus a model of solvation (25 atoms): 854 s on 32 vCPUs (AMD EPYC).", "convergence of saddles, with the descents to their ends, by B3LYP-D4 in C-PCM water, in PySCF, 7 runs (25 atoms): 556 to 872 s each on 8 vCPUs (AMD EPYC, Intel Xeon).", "relaxation of the lowest candidates by B3LYP-D4 in C-PCM water, in PySCF, 5 runs (25 atoms): 45 to 642 s each on 8 vCPUs (AMD EPYC).", "search by a learned potential (OrbMol-v2) plus a model of solvation, 5 runs (11 to 25 atoms): 74 to 1,218 s each on 16 vCPUs (AMD EPYC).", "vibrations by B3LYP-D4 in C-PCM water, in PySCF, 10 runs (25 atoms): 585 to 1,025 s each on 16 vCPUs (AMD EPYC, Intel Xeon).", "def2-TZVPD single points in PySCF, in four functionals in SMD water, and in ωB97M-V also in C-PCM and a vacuum, 17 runs (3 to 25 atoms): 18 to 1,095 s each on 4 vCPUs (AMD EPYC, Intel Xeon).", "relaxation of the lowest candidates by B3LYP-D4 in C-PCM water, in PySCF, 5 runs (3 to 14 atoms): 14 to 154 s each on 4 vCPUs (AMD EPYC, Intel Xeon).", "vibrations by B3LYP-D4 in C-PCM water, in PySCF, 5 runs (3 to 14 atoms): 7 to 258 s each on 4 vCPUs (AMD EPYC, Intel Xeon).", "search by a learned potential (OrbMol-v2) plus a model of solvation, with no result as it stopped with an error: 64 s on 16 vCPUs (AMD EPYC).", "search by a learned potential (OrbMol-v2) plus a model of solvation, 3 runs (3 to 10 atoms): 10 to 211 s each on 4 vCPUs (AMD EPYC)."]}